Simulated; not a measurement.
{"formula": "Cu2PdCl4", "space_group": "I4/m", "property": "band gap", "method": {"name": "HSE06, without phonons or spin–orbit coupling, but for the values that name the coupling", "program": "dft", "known_error": "We have no test on such crystals, and in our tests on nine compounds of Pd, Pt or Ir without moments, none an oxide, fluoride or chloride, HSE06 missed the measured gap by 0.3 eV on average, either way."}, "notes": ["HSE06's band edges were sought on its k-mesh, at points where the ground state's bands lie at or near their edges, and where its own levels pointed to a narrower gap. So a place that symmetry doesn't fix is usually taken from those bands, and is only rough.", "Coordinates of k are in the reciprocal axes of the conventional cell.", "The remaining notes are on the crystal's structure and ground state.", "r²SCAN binds monovalent Cu in halides too weakly against divalent Cu and the metal, by 0.3 to 0.5 eV for each Cu atom in our tests against measurement. So it makes the real CuCl, CuBr and CuI unstable, and halides with less Cu too stable."], "values": {"band_gap_eV": 1.92, "gap_type": "indirect", "valence_top_at": "near k = (0.5, 0.49, 0.29)", "conduction_bottom_at": "zone-boundary point k = (1, 0, 0)", "least_direct_gap_eV": 1.99, "least_direct_gap_at": "near k = (0.67, 0, 0)", "band_gap_with_spin_orbit_eV": 1.92}, "structure": {"cell": {"a": 7.164, "c": 6.201}, "sites": [["Cu", "4d", 0, 0.5, 0.25], ["Pd", "2a", 0, 0, 0], ["Cl", "8h", 0.1325, 0.3003, 0]], "relaxed_in": "r²SCAN", "starting_structure": "a calculated one from the Alexandria database"}, "ground_state": {"method": "r²SCAN", "program": "dft", "energy_above_hull_meV_per_atom": 38, "band_gap_eV": 0.72, "magnetic_order": "none"}, "notes_on_the_results": {"notes": ["Spin–orbit coupling doesn't change the gap in r²SCAN on this structure, and so is taken not to change HSE06's."]}, "run_times": {"this_property": ["HSE06 single point with band energies (7 atoms, 108 k-points, bands at 4 k-points): 24 s on 16 vCPUs (Intel Xeon).", "r²SCAN+SOC single point with band energies (7 atoms, 96 k-points, with a search for the band edges over many further k-points): 6 s on 16 vCPUs (Intel Xeon).", "Together these used 8.0 vCPU-minutes.", "Of these, the runs added for a study of the band edges with spin–orbit coupling (methods run: r²SCAN+SOC) used 96 vCPU-seconds.", "A calculation may also rest on runs that weren't added for it."]}}